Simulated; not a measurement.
{"formula": "MnCr(PO4)2", "space_group": "P2_1/m", "property": "refractive index and optical absorption", "method": {"name": "r²SCAN+U by independent particles, moved to HSE06's gap, without excitons, local fields, phonons or spin–orbit coupling", "program": "dft", "known_error": "We have no test on magnets, and in our tests on 54 other crystals with direct gaps over 1.2 eV, it missed the refractive index measured below the gap by 3% on average."}, "notes": ["The onsets share the error of HSE06's gap. In our tests on 44 magnetic insulators of 3d metals, HSE06 missed the measured gap, mostly an edge of absorption, by 0.7 eV on average, and was usually too wide.", "Coordinates of k are in the reciprocal axes of the conventional cell.", "The remaining notes are on the crystal's structure and ground state.", "In our tests on oxides, the gap in r²SCAN with a U missed measured ones by 0.5 eV on average, and was about as often too wide as too narrow.", "r²SCAN+U can choose the wrong magnetic order, or give one to a crystal that really has none."], "caution": "Some of these results are doubtful; see the notes after them.", "structure": {"cell": {"a": 4.744, "b": 5.758, "c": 9.669, "beta": 91.8}, "sites": [["Mn", "2e", 0.0762, 0.25, 0.224], ["Cr", "2e", 0.4425, 0.25, 0.7262], ["P", "2e", 0.619, 0.25, 0.4101], ["P", "2e", 0.8914, 0.25, 0.9094], ["O", "2e", 0.2029, 0.25, 0.8854], ["O", "2e", 0.2977, 0.25, 0.3839], ["O", "2e", 0.6751, 0.25, 0.5648], ["O", "2e", 0.8378, 0.25, 0.0638], ["O", "4f", 0.2406, 0.5397, 0.6626], ["O", "4f", 0.2703, 0.5454, 0.1651]], "relaxed_in": "r²SCAN+U (U = 1.7 eV on Mn and 1 eV on Cr)", "starting_structure": "a calculated one from the Materials Project"}, "values": {"refractive_index_at_long_wavelengths": 1.87, "electronic_permittivity": 3.5, "refractive_index_at_589_nm": 1.93, "refractive_index_at_589_nm_by_polarisation": {"at 32° from a": 1.84, "along b": 1.89, "at 34° from c": 2.06}, "birefringence_at_long_wavelengths": 0.167, "birefringence_at_589_nm": 0.219, "abbe_number": 15, "onset_of_direct_absorption_at_1_per_μm_eV": 3.0, "onset_above_band_gap_eV": 0.01, "onset_of_direct_absorption_at_10_per_μm_eV": 3.3, "direct_absorption_at_589_nm_per_μm": 0, "efficiency_of_an_ideal_solar_cell_0.5_μm_thick_by_direct_absorption_percent": 4.5}, "ground_state": {"method": "r²SCAN+U", "program": "dft", "energy_above_hull_meV_per_atom": 26, "magnetic_order": "antiferromagnetic"}, "notes_on_the_results": {"notes": ["Every transition is moved up by 1.50 eV, which makes the least direct gap 3.00 eV, as in HSE06. That is also its band gap, to within 0.02 eV.", "The transition across r²SCAN+U's least direct gap, at the zone-boundary point k = (0.5, 0, 0), is weak: its Kane energy 2|p|²/m is 0.14 eV, as a mean over polarisations. No transition at that point up to 3.0 eV higher has a mean Kane energy of 1 eV.", "Some polarisation reaches 1 per μm at 3.00 eV, and at 3.35 eV all of them do, a spread of 0.35 eV. The first polarisation lies along b and the last at 25° from a, 90° apart.", "Up to 10 eV, the mean ε₂, smoothed by 0.1 eV, has peaks of 1.3 at 3.4 eV, 1.3 at 4.4 eV, 3.0 at 7.1 eV and 2.8 at 8.0 eV.", "Sunlight (AM1.5G) offers 1.9 mA/cm² above the band gap of 2.99 eV, of which a film 500 nm thick on a mirror, with no reflection at its front, absorbs 1.8. With only the radiative loss of a perfect absorber with that gap, a film's efficiency would be 4.5%. That is as uncertain as the absorption near the edge.", "The shift exceeds the gap that it corrects, so the strength of the absorption near the edge is uncertain. Where that absorption is strong, the index is uncertain too, even at long wavelengths. In a magnet one shift for all transitions is crude, and those within an ion's own shell, which colour many such crystals, are missing."]}, "run_times": {"this_property": ["HSE06 single point with band energies (24 atoms, 30 k-points, bands at 8 k-points, spin-polarised): 66 s on 16 vCPUs (AMD EPYC).", "r²SCAN+U single point with independent-particle optics (24 atoms, 144 k-points, 72-point k-mesh for the optics, 169 bands, k·p interpolation between the k-points, spin-polarised): 2.1 min on 16 vCPUs (Intel Xeon).", "r²SCAN+U single point with independent-particle optics (24 atoms, 144 k-points, 1 k-point for the optics, 50 empty bands, spin-polarised): 2.2 min on 16 vCPUs (Intel Xeon).", "Together these used 87 vCPU-minutes."]}}